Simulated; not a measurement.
{"material": "amorphous SiO₂/largely crystalline HfO₂ with an oxide layer of 75% C and 25% Al", "family": "dipole layers between amorphous silica and largely crystalline hafnia", "design": {"dopant": "C", "codopant": "Al", "share": 25}, "added_cations_1e14_per_cm2": {"Al": 1.81, "C": 5.44}, "method": "Learned potentials made this structure. NEP89 quenched the two films, and PET-MAD relaxed them, and then, with every mass set to 25 u, melted the middle of the stack at 5000 K, held it at 3200 K for 4.5 ps, cooled it to 1400 K in 9 ps and then to 100 K, and relaxed it. r²SCAN at 500 eV (PAW, Γ point, dipole correction) then relaxed it for up to 12 steps, towards 0.12 eV/Å. Atoms tagged 0 stayed where the potentials put them, and those tagged 2 moved as one body. The undoped stacks' and crystalline oxides' values were calculated beforehand in the DFT code, with the same PAW files. A threshold shift is the vacuum step of a blank, which is the same stack with a layer of HfO₂, less this stack's. In trials with C alone, no chain of bonds joined the silica to the hafnia in 12 of 16 cells. The shift of such a cell is that of two separate faces with the oxide between them, and not of a bonded gate stack. About half of the carbon was free CO₂.", "check_against_measurements": "This method missed its check: for six elements, differences between mean shifts were 0.32 V off, where 0.25 was allowed and predicting no change gives 0.44. That supports a large change's direction, and not its size. The other quantities are unchecked. Measured with Al alone, in other stacks: +40 mV for each 10¹⁴/cm² (Suarez-Segovia et al., IEEE Electron Device Letters), and +0.12 V for 0.56 nm of its oxide (Zheng et al., IEEE Transactions on Electron Devices, 2022). No measured shift was compared for C.", "limits": "There is no silicon channel, gate metal or fixed charge, and the layer was put at the interface by hand. The potentials have no explicit long-range electrostatics. PET-MAD's energies favour large dipoles more than r²SCAN's do, so it probably exaggerates differences between layers. The slab's free faces can set its gap. The melt's height is fixed by an assumed volume for each oxide, which the added thickness mostly repeats.", "note": "This is one small glass. Its step scatters from glass to glass by 0.6 to 1.2 V, depending on the layer, so only the mean of many is a prediction. A state's shares are as the DFT code divides it among the atoms, and another division would give other shares.", "zero_of_the_shifts": "The blank only adds HfO₂ to HfO₂, which should shift nothing, yet its vacuum step lies 0.26 ± 0.05 V from that of the stack with no layer, for an unknown cause. So the zero of these shifts is unsure by about that much, and those from the blank were mostly more negative than the measured ones.", "threshold_shift_of_all_cells_V": {"mean": -0.354, "standard_error": 0.119, "cells": 121, "mean_from_the_stack_with_no_layer": -0.088}, "left_out_of_the_mean_because": "the gap was under 0.2 eV", "r2SCAN": {"vacuum_step_hafnia_less_silica_eV": -1.877, "slab_gap_eV": 0.037, "highest_filled_state_shares": {"Si": 0.0, "O": 0.95, "Hf": 0.04, "C": 0.0, "Al": 0.0}, "lowest_empty_state_shares": {"Si": 0.0, "O": 0.96, "Hf": 0.01, "C": 0.02, "Al": 0.0}, "threshold_shift_V": -0.205, "largest_force_left_eV_per_angstrom": 0.11, "dopants": {"Al": {"effective_coordination_number": 4.06, "oxygen_bond_angstrom": 1.809, "share_of_its_oxygens_on_Si": 0.0, "share_of_its_oxygens_on_Hf": 0.88}, "C": {"effective_coordination_number": 2.31, "oxygen_bond_angstrom": 1.212, "share_of_its_oxygens_on_Si": 0.0, "share_of_its_oxygens_on_Hf": 0.5}}, "Si_O_Si_bridges": 47, "oxygens_on_one_Si": 2, "O_O_bonds": 0}, "structure_from_the_learned_potentials": {"cell_angstrom": [10.5, 10.5, 30.0], "elements": "Si Si Si O O Si O Si O O O O O Si O Si O Si O O O Si O O Si O O O O O Si Si Si O Si Si O Si O O O O Si O Si O O O O O Si Si O O O Si Si O O O Si O O Si O O O O O O O O Hf O O O Hf O O O O O O O O O O O Hf Hf O O O O Hf O Hf Hf Hf Hf Hf O O O O Hf O Hf O Hf Hf O O O O Hf O O Hf O Hf Hf Hf O O Hf Hf O Hf Hf O O O O Hf O O O O O O O O O C Al O O Al O C C O O C O O O O O C C O O O O O", "tags": "10000010011110101010001000001111110011000001101000111111111011110110100012221221221222211111122111212121121212221121112221122111221221211122122111111111111111111111111", "positions_angstrom": [[4.471, 6.332, 11.935], [4.351, 6.326, 8.886], [2.448, 8.462, 8.038], [2.838, 4.144, 6.197], [7.627, 9.33, 5.34], [5.653, 1.527, 7.787], [5.14, 0.788, 9.087], [7.677, 0.293, 6.034], [6.146, 0.677, 6.468], [0.924, 4.269, 12.544], [7.96, 7.416, 12.542], [3.945, 6.448, 10.412], [4.241, 7.769, 12.645], [7.079, 5.138, 6.14], [7.884, 9.822, 11.535], [1.261, 4.443, 6.447], [2.229, 4.351, 10.349], [0.442, 7.311, 6.388], [4.776, 9.376, 10.747], [1.574, 8.473, 6.654], [0.241, 3.421, 5.646], [9.214, 2.897, 5.962], [8.666, 4.926, 12.109], [8.537, 1.519, 5.303], [8.112, 7.9, 5.97], [5.745, 7.101, 8.728], [7.882, 7.853, 7.591], [10.353, 6.924, 7.839], [10.16, 3.777, 10.278], [10.312, 10.47, 11.78], [0.09, 7.587, 9.334], [9.204, 10.111, 10.666], [7.637, 6.12, 11.663], [0.369, 6.216, 10.146], [7.291, 6.694, 8.58], [4.309, 4.074, 6.876], [6.148, 9.324, 13.22], [7.712, 8.98, 12.936], [3.362, 9.729, 8.385], [4.557, 2.524, 7.188], [8.149, 4.062, 5.578], [8.451, 0.153, 7.452], [8.473, 1.536, 8.32], [9.552, 8.702, 9.886], [4.007, 10.371, 9.725], [7.405, 5.312, 7.732], [1.464, 8.426, 9.307], [3.285, 7.091, 7.952], [7.002, 2.208, 8.39], [9.685, 7.836, 5.535], [4.776, 9.296, 12.39], [9.93, 3.904, 11.893], [7.894, 6.434, 10.056], [3.425, 5.301, 12.611], [9.584, 2.437, 12.454], [10.499, 1.156, 12.881], [2.986, 1.242, 12.104], [9.018, 0.934, 9.728], [1.586, 1.331, 12.847], [4.376, 4.826, 8.31], [2.475, 4.157, 11.96], [6.035, 5.811, 11.897], [3.391, 2.812, 12.097], [0.818, 4.71, 9.641], [0.984, 4.418, 8.067], [2.918, 0.736, 10.546], [3.912, 0.113, 12.842], [9.368, 2.627, 7.56], [8.652, 9.301, 14.181], [7.318, 6.586, 5.405], [1.026, 5.926, 5.81], [5.529, 4.662, 5.95], [3.788, 1.232, 19.07], [3.751, 6.347, 22.874], [6.238, 1.1, 24.633], [3.751, 9.846, 22.876], [6.622, 2.81, 20.519], [6.28, 6.347, 22.676], [1.033, 6.343, 22.698], [5.144, 4.633, 21.058], [6.237, 4.598, 24.631], [3.439, 1.093, 24.694], [2.339, 0.894, 20.546], [8.678, 8.094, 24.697], [0.993, 4.593, 24.654], [6.238, 8.103, 24.626], [9.008, 2.84, 22.882], [1.808, 5.717, 15.713], [9.209, 7.999, 19.453], [6.268, 9.861, 20.536], [10.29, 7.845, 21.152], [2.714, 2.996, 19.108], [5.029, 8.129, 21.029], [6.28, 9.854, 22.672], [2.29, 6.344, 24.277], [10.169, 6.073, 14.894], [1.25, 6.357, 20.569], [9.163, 4.66, 19.127], [10.125, 1.091, 23.177], [9.25, 1.078, 19.387], [7.531, 9.845, 24.261], [10.409, 4.558, 20.888], [1.035, 9.845, 22.696], [7.975, 6.335, 18.985], [2.441, 4.606, 20.977], [2.29, 2.842, 24.277], [7.622, 4.601, 20.747], [10.122, 4.591, 23.179], [4.814, 9.85, 19.04], [7.531, 6.344, 24.264], [2.29, 9.844, 24.278], [9.007, 9.842, 22.88], [7.576, 8.178, 20.709], [10.327, 9.779, 19.509], [6.282, 2.843, 22.674], [1.363, 2.815, 20.622], [5.207, 2.865, 19.111], [0.168, 2.563, 19.041], [7.53, 2.841, 24.263], [3.438, 8.094, 24.693], [4.869, 4.596, 23.158], [3.884, 4.614, 19.494], [6.576, 6.337, 20.523], [1.035, 2.838, 22.695], [3.753, 2.845, 22.878], [3.78, 8.002, 19.282], [9.645, 10.135, 15.745], [8.111, 2.814, 19.106], [4.868, 8.098, 23.155], [4.87, 1.096, 23.157], [5.164, 6.402, 19.075], [0.994, 8.095, 24.654], [8.677, 4.591, 24.695], [2.697, 6.256, 19.127], [10.124, 8.094, 23.179], [9.768, 4.172, 17.298], [5.087, 1.081, 20.993], [10.19, 0.934, 14.432], [0.994, 1.096, 24.654], [8.68, 1.09, 24.696], [10.386, 1.195, 21.122], [9.008, 6.343, 22.885], [3.437, 4.595, 24.692], [1.304, 8.552, 13.886], [1.92, 9.546, 17.41], [0.101, 2.653, 17.242], [2.104, 0.087, 18.101], [3.723, 1.708, 17.017], [1.197, 9.967, 20.758], [0.961, 9.481, 16.529], [7.924, 9.528, 17.476], [4.518, 4.833, 17.011], [2.208, 8.428, 20.482], [10.468, 6.437, 19.033], [0.728, 5.882, 15.318], [3.366, 2.773, 15.136], [7.66, 9.793, 18.724], [7.511, 10.176, 16.508], [2.669, 8.517, 17.572], [3.315, 8.862, 14.994], [2.926, 2.312, 16.19], [2.309, 8.7, 14.453], [9.649, 1.112, 17.207], [1.655, 2.445, 16.482], [7.625, 0.919, 20.668], [8.873, 8.643, 17.309], [5.135, 5.163, 16.14]]}, "structure_after_r2SCAN": {"cell_angstrom": [10.5, 10.5, 30.0], "elements": "Si Si Si O O Si O Si O O O O O Si O Si O Si O O O Si O O Si O O O O O Si Si Si O Si Si O Si O O O O Si O Si O O O O O Si Si O O O Si Si O O O Si O O Si O O O O O O O O Hf O O O Hf O O O O O O O O O O O Hf Hf O O O O Hf O Hf Hf Hf Hf Hf O O O O Hf O Hf O Hf Hf O O O O Hf O O Hf O Hf Hf Hf O O Hf Hf O Hf Hf O O O O Hf O O O O O O O O O C Al O O Al O C C O O C O O O O O C C O O O O O", "tags": "10000010011110101010001000001111110011000001101000111111111011110110100012221221221222211111122111212121121212221121112221122111221221211122122111111111111111111111111", "positions_angstrom": [[4.38, 6.214, 11.91], [4.351, 6.326, 8.886], [2.448, 8.462, 8.038], [2.838, 4.144, 6.197], [7.627, 9.33, 5.34], [5.653, 1.527, 7.787], [5.082, 0.838, 9.115], [7.677, 0.293, 6.034], [6.146, 0.677, 6.468], [0.808, 4.2, 12.562], [7.757, 7.33, 12.504], [3.87, 6.392, 10.398], [4.141, 7.647, 12.638], [7.079, 5.138, 6.14], [7.691, 9.691, 11.358], [1.261, 4.443, 6.447], [2.163, 4.217, 10.385], [0.442, 7.311, 6.388], [4.627, 9.356, 10.744], [1.574, 8.473, 6.654], [0.241, 3.421, 5.646], [9.214, 2.897, 5.962], [8.574, 4.862, 12.108], [8.537, 1.519, 5.303], [8.112, 7.9, 5.97], [5.745, 7.101, 8.728], [7.882, 7.853, 7.591], [10.353, 6.924, 7.839], [10.095, 3.745, 10.262], [10.056, 10.36, 11.877], [0.109, 7.552, 9.337], [9.089, 10.036, 10.624], [7.528, 6.019, 11.621], [0.384, 6.175, 10.145], [7.291, 6.694, 8.58], [4.309, 4.074, 6.876], [5.962, 9.317, 13.136], [7.474, 8.894, 12.768], [3.362, 9.729, 8.385], [4.557, 2.524, 7.188], [8.149, 4.062, 5.578], [8.451, 0.153, 7.452], [8.473, 1.536, 8.32], [9.547, 8.652, 9.88], [3.934, 10.41, 9.726], [7.405, 5.312, 7.732], [1.473, 8.404, 9.318], [3.285, 7.091, 7.952], [7.002, 2.208, 8.39], [9.685, 7.836, 5.535], [4.567, 9.196, 12.362], [9.834, 3.846, 11.869], [7.868, 6.382, 10.055], [3.352, 5.18, 12.612], [9.458, 2.387, 12.435], [10.259, 1.066, 12.938], [2.758, 1.101, 12.166], [8.993, 0.9, 9.734], [1.358, 1.155, 12.939], [4.376, 4.826, 8.31], [2.361, 4.051, 11.996], [5.932, 5.672, 11.841], [3.182, 2.666, 12.264], [0.788, 4.66, 9.64], [0.984, 4.418, 8.067], [2.799, 0.712, 10.574], [3.623, -0.082, 12.898], [9.368, 2.627, 7.56], [8.369, 9.229, 14.046], [7.318, 6.586, 5.405], [1.026, 5.926, 5.81], [5.529, 4.662, 5.95], [2.814, 1.027, 19.221], [2.696, 6.17, 22.879], [5.183, 0.924, 24.638], [2.696, 9.669, 22.881], [5.592, 2.637, 20.523], [5.225, 6.17, 22.681], [-0.022, 6.166, 22.702], [4.12, 4.434, 21.045], [5.182, 4.421, 24.635], [2.383, 0.916, 24.699], [1.304, 0.688, 20.591], [7.623, 7.918, 24.701], [-0.063, 4.416, 24.658], [5.183, 7.926, 24.631], [7.952, 2.663, 22.887], [0.771, 5.656, 16.076], [8.212, 7.85, 19.388], [5.28, 9.675, 20.56], [9.265, 7.708, 21.118], [1.72, 2.765, 19.137], [4.034, 7.929, 21.04], [5.225, 9.677, 22.677], [1.234, 6.167, 24.282], [9.224, 6.361, 15.234], [0.235, 6.178, 20.587], [8.124, 4.512, 19.188], [9.07, 0.915, 23.182], [8.24, 0.914, 19.364], [6.476, 9.668, 24.266], [9.37, 4.393, 20.919], [-0.021, 9.668, 22.701], [6.963, 6.195, 18.998], [1.403, 4.418, 20.965], [1.234, 2.666, 24.281], [6.596, 4.441, 20.742], [9.067, 4.415, 23.184], [3.83, 9.662, 19.074], [6.475, 6.168, 24.268], [1.234, 9.667, 24.282], [7.952, 9.666, 22.885], [6.571, 8.062, 20.638], [9.405, 9.629, 19.507], [5.227, 2.666, 22.679], [0.322, 2.636, 20.646], [4.2, 2.664, 19.085], [-0.856, 2.485, 19.035], [6.475, 2.664, 24.268], [2.383, 7.917, 24.698], [3.814, 4.42, 23.162], [2.862, 4.426, 19.487], [5.558, 6.19, 20.537], [-0.02, 2.661, 22.699], [2.698, 2.668, 22.883], [2.811, 7.801, 19.334], [8.981, 10.093, 15.672], [7.102, 2.646, 19.122], [3.813, 7.921, 23.16], [3.815, 0.919, 23.162], [4.163, 6.215, 19.096], [-0.062, 7.918, 24.659], [7.621, 4.414, 24.699], [1.691, 6.084, 19.156], [9.068, 7.917, 23.184], [8.665, 4.061, 17.279], [4.041, 0.925, 20.989], [9.809, 0.882, 14.476], [-0.061, 0.919, 24.659], [7.625, 0.914, 24.7], [9.314, 1.07, 21.104], [7.953, 6.167, 22.889], [2.382, 4.419, 24.697], [1.224, 7.951, 13.757], [1.107, 9.39, 17.339], [-0.937, 2.584, 17.258], [1.237, -0.067, 18.078], [2.566, 1.452, 16.915], [0.203, 9.74, 20.806], [0.289, 9.381, 16.351], [7.168, 9.39, 17.332], [3.501, 4.785, 17.028], [1.222, 8.236, 20.511], [9.459, 6.245, 19.04], [-0.26, 6.001, 15.66], [2.481, 2.856, 15.317], [6.804, 9.662, 18.57], [6.796, 10.004, 16.325], [1.771, 8.342, 17.594], [3.027, 8.384, 15.15], [1.864, 2.286, 16.233], [2.128, 8.164, 14.453], [8.768, 1.009, 17.195], [0.635, 2.526, 16.475], [6.589, 0.729, 20.617], [8.148, 8.522, 17.252], [4.044, 5.186, 16.132]]}, "run_times": ["melt and quench of 2 cells with the learned potential PET-MAD, 64 runs (167 atoms): 2,160 to 5,905 s each on 4 vCPUs (AMD EPYC, Intel Xeon).", "r²SCAN relaxation, 125 runs (167 atoms): 148 to 845 s each on 16 vCPUs (AMD EPYC, Intel Xeon).", "HSE06 single point, 4 runs (167 atoms): 375 to 515 s each on 16 vCPUs (AMD EPYC)."]}